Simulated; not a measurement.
{"formula": "AcNiZn", "space_group": "P-6m2", "property": "relaxed structure and formation energy", "method": {"name": "r²SCAN", "program": "our DFT code", "known_error": "On alloys and other crystals with few anions or none in our tests, it missed measured formation enthalpies by 0.05 eV per atom and volumes by 1.5% on average."}, "notes": ["A learned potential took the relaxation's first steps, and DFT finished it. No distortion of lower symmetry was looked for, except any that an order of spins or orbitals brings, so the crystal may be unstable against one.", "The values with spin–orbit coupling rest on a further run, with no atom moved. All the others leave it out. In our tests on six compounds, our DFT code and VASP differed by 0.01 eV per atom on average in the coupling's effect on the formation energy.", "The hull is built from a list of measured and predicted phases of these elements, in the same method. Most of those were relaxed by a learned potential and then loosely by DFT, which in a few left the potential's cell as it was.", "In our tests the cohesive energies of 22 transition metals missed by 0.4 eV per atom on average, and a compound carries its elements' errors in proportion.", "The states at the Fermi level are averaged over about 0.1 eV.", "The formation energy is relative to fcc Ac, ferromagnetic fcc Ni and hcp Zn.", "Actinium has no stable isotope, so this crystal is radioactive."], "structure": {"cell": {"a": 4.317, "c": 4.214}, "sites": [["Ac", "1a", 0, 0, 0], ["Ni", "1d", "1/3", "2/3", 0.5], ["Zn", "1f", "2/3", "1/3", 0.5]], "relaxed_in": "r²SCAN", "before_relaxation": {"source": "a calculated one from the Open Quantum Materials Database", "space_group": "P-6m2", "cell": {"a": 4.36, "c": 4.15}, "sites": [["Ac", "1a", 0, 0, 0], ["Ni", "1d", "1/3", "2/3", 0.5], ["Zn", "1f", "2/3", "1/3", 0.5]]}}, "values": {"formation_energy_eV_per_atom": -0.287, "energy_above_hull_meV_per_atom": 32, "cohesive_energy_eV_per_atom": 3.5, "band_gap_eV": 0.0, "states_at_fermi_level_per_eV_per_atom": 0.58, "unenhanced_sommerfeld_coefficient_mJ_per_K2_per_mol_of_atoms": 1.37, "density_g_per_cm3": 8.57, "volume_Å3_per_atom": 22.67, "magnetic_order": "none", "formation_energy_with_spin_orbit_eV_per_atom": -0.3, "band_gap_with_spin_orbit_eV": 0.0, "states_at_fermi_level_with_spin_orbit_per_eV_per_atom": 0.56, "dimensions_of_bonding": 3, "is_polar": false, "nearest_neighbours_Å": {"Ni–Zn": 2.49, "Ac–Ni": 3.26}, "neighbours": {"Ac": "6 Ni at 3.26 Å and 6 Zn at 3.26 Å", "Ni": "3 Zn at 2.49 Å and 6 Ac at 3.26 Å", "Zn": "3 Ni at 2.49 Å and 6 Ac at 3.26 Å"}, "lowest_mixture_of_other_formulas": [{"formula": "AcNi2Zn", "space_group": "R-3m", "share_of_atoms": 0.444, "formation_energy_eV_per_atom": -0.315, "structure_is_from": "Alexandria"}, {"formula": "AcZn2", "space_group": "Imma", "share_of_atoms": 0.333, "formation_energy_eV_per_atom": -0.329, "structure_is_by_analogy": true}, {"formula": "AcNi", "space_group": "P6_3/mmc", "share_of_atoms": 0.222, "formation_energy_eV_per_atom": -0.227, "structure_is_by_analogy": true}], "energy_above_that_mixture_meV_per_atom": 13}, "notes_on_the_results": {"notes": ["The crystal lies 32 meV per atom above another structure of this formula, one built by analogy with a form of AcNiIn, in space group C2/m. That structure has a formation energy of −0.319 eV per atom and 22.5 Å³ per atom, and is listed with 6 atoms in its primitive cell. On its own mesh of k-points, that structure's gap is zero in r²SCAN.", "The relaxed crystal is itself among the listed phases, one from OQMD.", "No lower state came from starting with parallel or opposed spins."]}, "run_times": {"relaxation_and_ground_state": ["The learned potential PET-OMat, first guess at the structure, which DFT may not use (3 atoms): 12 s on 4 vCPUs (AMD EPYC).", "Our DFT code, r²SCAN single point, 10 runs: from 9 s (3 atoms, 576 k-points, light settings) to 2.0 min (6 atoms, 384 k-points, spin-polarised, light settings) on 4 vCPUs (Intel Xeon), summing to 7.1 min.", "Our DFT code, r²SCAN relaxation (3 atoms, 9×9×9 k-mesh, 7 steps): 95 s on 4 vCPUs (Intel Xeon).", "Our DFT code, r²SCAN relaxation (3 atoms, 16×16×16 k-mesh, 5 steps): 68 s on 16 vCPUs (Intel Xeon).", "Our DFT code, r²SCAN single point with band energies (3 atoms, 810 k-points, bands at 255 k-points): 30 s on 4 vCPUs (Intel Xeon).", "Our DFT code, r²SCAN single point with density of states (3 atoms, 2,366 k-points): 33 s on 4 vCPUs (Intel Xeon).", "Our DFT code, r²SCAN+SOC single point with density of states (3 atoms, 2,366 k-points): 56 s on 16 vCPUs (Intel Xeon).", "Together these used 73 vCPU-minutes."]}}